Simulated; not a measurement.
{"fragment": "Cl", "formula": "Cl", "covered_by": "SiCl*, 4 in the cell, or 3.8 a nm²", "face": "δ-Ni₂Si(100)", "about": "Part of a network of reactions for the thermal atomic layer deposition of Ni2Si on itself. The slab was cut from the crystal at rev-vdW-DF2's lattice (a = 5.016, b = 3.715, c = 7.040 Å), and is 6.9 Å thick, with its lowest 44% of atoms held and Ni outermost. In rev-vdW-DF2 it had the lowest surface energy, by only 1 to 3%, of 57 endings of 9 low-index faces that aren't polar, each in its smallest cell, at chemical potentials midway between those of the film's equilibria with its two neighbouring solids. In rev-vdW-DF2's tests of this slab with Cl, CO and an adatom, a finer k-mesh than the energies' moved an energy of adsorption by up to 0.007 eV (0.5%), a wider cell (where the site was the same) by 0.009 eV (0.7%), and more held layers by 0.07 eV (5.0%), where the percentages are of those energies' mean size. The film is taken to be this form of the crystal, though it may grow in another, or be amorphous.", "method": "Plane-wave PAW DFT in our DFT code. rev-vdW-DF2 made the structures and vibrations, from starts that learned potentials proposed, and r²SCAN+rVV10, optB88-vdW and RPBE are single points on those structures. optB88-vdW is close kin to rev-vdW-DF2, so their agreement shows little. RPBE has no dispersion, so it binds large fragments too weakly, to the slab and to each other. A star marks what is adsorbed. Energies are electronic, with no zero-point energy unless they say so. PET-MAD ran with D3 dispersion. The slab is Ni48Si24, with its lowest 32 atoms held, in a cell of 1.05 nm² by 22.5 Å, with a dipole correction. Its k-mesh is 2×2 shifted for structures and 3×3 for energies, which are extrapolated from a Gaussian smearing of 0.2 eV. Each energy had a search for lower electronic states. rev-vdW-DF2's also tested for a magnet, and the other methods have spin only where it found one. In a bond or a structure the slab's atoms are marked (s) and the layer's (l), and z is from the slab's highest atom under the layer alone. Atoms count as bonded within 1.22 times the sum of their covalent radii plus 0.1 Å, and hollows of different stacking aren't told apart. Wavenumbers are with the slab held still, so by the reduced mass the stretch of a bond to one of its atoms is too low, by up to about half where that atom is much the lighter. The layer is held still too, so the stretch of a heavy atom's bond to one of its light atoms can be several times too low. The layer's copies are spectators, and whatever the equation names is added to them. Every structure has that same count, which stay whole on the slab but are arranged anew, and its energy is taken against the layer alone, as its own search arranged it, which needn't be the lowest way. What is added can squeeze the spectators into the rest of a small cell, which can cost more than on a wide face at this coverage. Only a metal atom that is added, bare or in a complex, may bond to spectators, and not if one of its ligands is their like. Any other bond to one counts as another species, and so as another step. Whether such a layer would form, or last at a process's temperature, isn't tested here.", "the_layer_alone_in_rev-vdW-DF2": {"copies_by_their_bonds": {"Si to 2 Ni": 2, "Si to 3 Ni": 1, "Si to 3 Ni and 1 Si": 1}, "contacts_of_bonding_length_between_copies": {"Si–Si": 3}}, "known_errors": ["Against 9 binding energies of H, O and small molecules on Ru, Rh and Ir, derived from measurements, the mean absolute error was 0.33 eV (29% of the mean size) in rev-vdW-DF2, 0.49 (43%) in r²SCAN+rVV10, 0.33 (29%) in optB88-vdW and 0.29 (25%) in RPBE. In rev-vdW-DF2, all of them were too strong. RPBE's error is mostly that of NH₃ and two alkanes, which it binds too weakly or not at all. In rev-vdW-DF2, 7 differences between them of over 0.2 eV (0.61 on average) were 25% off, and 100% had the right sign. So rev-vdW-DF2 missed our pass mark (0.2 eV and 25%, with differences under 50% off and 85% right in sign). Trends between faces are barely tested. No measured case had a halogen, a precursor or a large ligand, or was on Mo or a compound.", "That check is of clean faces. Among spectators only two values were checked, water's binding among O on Ru and CO's barrier to burning among O on Rh (with 0.44 of a layer, against the measured 0.5), and the mean absolute error was 0.18 eV (20% of the mean size) in rev-vdW-DF2, 0.33 (37%) in r²SCAN+rVV10, 0.18 (21%) in optB88-vdW and 0.27 (30%) in RPBE. These are too few for a pass.", "A lower arrangement may exist. A fragment that is no step's reactant has seldom had such a start.", "Of 161 random states and tops on covered faces, a search twice as long from another seed found one lower by over 0.1 eV for 29 (18%), by 1.12 eV at most, and only a higher one for 25. It found one for 1 of the 2 that had none.", "In 14 random cases with no spin in the narrower cells, VASP's r²SCAN+rVV10 gave the saddles' heights over their two ends within 0.008 eV of this program's on average (1.0% of their mean size), and 0.04 eV at worst."], "search": "The learned potential PET-MAD relaxed 64 starts, and then 48 changes to the lowest. Some were set aside, as it bonded to a spectator (3 starts). Another learned potential relaxed the lowest again. DFT relaxed 5 of the proposed structures.", "reaction": "Cl(g) → Cl*", "its_energy_eV": {"covered": {"rev-vdW-DF2": -3.38, "r²SCAN+rVV10": -3.52, "optB88-vdW": -3.3, "RPBE": -2.84, "range": "0.68 eV, 21% of their mean size (0.22 eV without RPBE)", "signs": "agree"}, "clean": {"rev-vdW-DF2": -3.56, "r²SCAN+rVV10": -3.69, "optB88-vdW": -3.51, "RPBE": -3.08}}, "rise_from_the_clean_face_eV": {"rev-vdW-DF2": 0.19, "r²SCAN+rVV10": 0.16, "optB88-vdW": 0.2, "RPBE": 0.24, "range": "0.08 eV, 41% of their mean size (0.04 eV without RPBE)", "signs": "agree"}, "in_rev-vdW-DF2": {"bonded": "Cl to 2 Ni", "bonded_on_the_clean_face": "Cl to 2 Ni", "bonds_to_the_slab_Å": {"Cl1–Ni(s)": [2.28, 2.33]}, "bader_charge_e": -0.47, "work_function_eV": {"the_layer_alone": 5.46, "with_it": 5.54}, "wavenumbers_cm-1": "79 168 215", "to_the_nearest_spectators_Å": ["Cl1–Si(l) 3.73", "Cl1–Si(l) 5.29", "Cl1–Cl(l) 5.34"], "structure_Å": "Cl1 0.00 0.00 1.50; Ni(s) -1.24 1.25 -0.02; Ni(s) 1.26 -1.07 -0.07; Si(l) -3.00 2.14 0.97; Si(l) -2.68 -4.57 1.37; Cl(l) 3.58 3.80 2.62"}, "run_times": ["a search for a fragment's layers with the learned potential PET-MAD (100 atoms): 3,895 s on 16 vCPUs (AMD EPYC).", "anneals by molecular dynamics, and relaxations with a learned potential, and not DFT (80 atoms): 103 s on one shared H100.", "relaxations with a learned potential, and not DFT, 2 runs (80 to 81 atoms): 1 to 2 s each on one shared H100.", "rev-vdW-DF2 relaxation of a slab in our DFT code, 10 runs (80 to 81 atoms): 52 to 210 s each on 16 vCPUs (AMD EPYC, Intel Xeon).", "rev-vdW-DF2 single point on a slab in our DFT code, with a search for lower electronic states, 4 runs (80 to 81 atoms): 34 to 333 s each on 16 vCPUs (AMD EPYC, Intel Xeon).", "a search for a fragment's poses with the learned potential PET-MAD (73 atoms): 44 s on 16 vCPUs (AMD EPYC).", "a search for a fragment's poses among spectators with the learned potential PET-MAD (81 atoms): 257 s on 16 vCPUs (AMD EPYC).", "r²SCAN+rVV10 single point on a slab in our DFT code, with a search for lower electronic states, 2 runs (80 to 81 atoms): 313 to 334 s each on 16 vCPUs (Intel Xeon).", "optB88-vdW single point on a slab in our DFT code, with a search for lower electronic states, 2 runs (80 to 81 atoms): 44 to 120 s each on 16 vCPUs (AMD EPYC, Intel Xeon).", "RPBE single point on a slab in our DFT code, with a search for lower electronic states, 2 runs (80 to 81 atoms): 62 to 104 s each on 16 vCPUs (Intel Xeon).", "rev-vdW-DF2 force constants of an adsorbate by finite differences in our DFT code (81 atoms): 65 s on 16 vCPUs (AMD EPYC)."]}